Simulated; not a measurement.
{"formula": "K3YPu2O9", "space_group": "C2", "property": "orbital make-up of the electronic states", "method": {"name": "r²SCAN+U (U = 1 eV on Pu), with Löwdin's projections of the states", "program": "dft", "known_error": "We haven't tested it with a U on an f shell, and without a U another choice of orbitals often changes a share by 10 to 60% of itself, and typically moves a centre by 0.1 eV, or by 0.3 for an early metal's d and 0.7 for a metal's p."}, "notes": ["The DFT code projects the states on free atoms' orbitals, made orthogonal by Löwdin's method, and our own script averages over energy, so counts and shares are approximate.", "A shell's centre is the mean energy of the middle 80% of its filled states, over all its element's atoms, and its marks are the means around their 10% and 90% points. Its count includes its share of the bonds, so a formally empty shell has one too.", "What a shell has below the lowest energy that is counted, as in the 2s bands of N, O and F, is left out, so its count can be short.", "Energies are from the valence-band top, and states are counted down to −12 eV, or −17 for K 3p. A shell may have gaps between its marks, so its centre is a mean and needn't be a level. Weight in a distant band can pull a mark far out, and the centre too.", "The U lowers the filled states of the shell that it acts on and raises the empty ones, so these figures depend on its size.", "In reality the 5f states of Pu are much changed by spin–orbit coupling and by correlation, which are left out, so their figures are only a rough guide.", "The shares of the highest filled and the lowest empty state are means over any states that are degenerate with them. Those within 0.3 eV can differ, since a flatter band nearby can outweigh that state.", "The rest of the states lies in shells that aren't named, such as most elements' outer s, or in no orbital, as between the atoms. Most metals' empty p shells aren't projected on, so their neighbours' counts and shares take in part of that weight.", "The d shells of Y and Pu are wide enough to take in part of the neighbours' states, so their weight in the filled states can be too high.", "The remaining notes are on the crystal's structure and ground state.", "With spin–orbit coupling a gap in r²SCAN+U is usually too narrow, so it needn't be nearer the real one than the gap without.", "r²SCAN+U can choose the wrong magnetic order, or give one to a crystal that really has none."], "caution": "The crystal's structure or ground state is in some doubt; see the notes after the results.", "values": {"filled_shells": {"K 3p": {"electrons_per_atom": 6.0, "centre_eV": -12.15, "lower_mark_eV": -12.2, "upper_mark_eV": -12.1}, "Y 4d": {"electrons_per_atom": 1.2, "centre_eV": -2.57, "lower_mark_eV": -4.1, "upper_mark_eV": -1.1}, "Pu 6d": {"electrons_per_atom": 1.6, "centre_eV": -3.43, "lower_mark_eV": -4.2, "upper_mark_eV": -2.3}, "Pu 5f": {"electrons_per_atom": 4.7, "centre_eV": -2.09, "lower_mark_eV": -3.3, "upper_mark_eV": -0.5}, "O 2p": {"electrons_per_atom": 4.6, "centre_eV": -2.36, "lower_mark_eV": -4.0, "upper_mark_eV": -0.9}}, "shares_within_0.3_eV_of_the_valence_band_top_percent": {"O 2p": 48, "Pu 5f": 46, "Y 4d": 1, "Pu 6d": 1, "the rest": 3}, "shares_within_0.3_eV_of_the_conduction_band_bottom_percent": {"Pu 5f": 78, "O 2p": 18, "Y 4d": 1, "Pu 6d": 1, "the rest": 3}, "shares_of_the_highest_filled_state_percent": {"O 2p": 51, "Pu 5f": 45, "Y 4d": 1, "Pu 6d": 1, "the rest": 3}, "shares_of_the_lowest_empty_state_percent": {"Pu 5f": 81, "O 2p": 14, "Y 4d": 1, "Pu 6d": 1, "the rest": 3}}, "structure": {"cell": {"a": 10.45, "b": 6.047, "c": 7.35, "beta": 90.12}, "sites": [["K", "2a", 0, 0, 0], ["K", "4c", 0.1665, 0.4934, 0.6613], ["Y", "2b", 0, 0.9995, 0.5], ["Pu", "4c", 0.166, 0.4942, 0.1671], ["O", "2a", 0, 0.5182, 0], ["O", "4c", 0.0853, 0.2366, 0.3156], ["O", "4c", 0.0902, 0.7099, 0.3287], ["O", "4c", 0.1736, 0.9809, 0.6797], ["O", "4c", 0.2436, 0.2835, 0.9951]], "relaxed_in": "r²SCAN+U (U = 1 eV on Pu)", "starting_structure": "a calculated one from the Alexandria database"}, "ground_state": {"method": "r²SCAN+U", "program": "dft", "energy_above_hull_meV_per_atom": 47, "magnetic_order": "antiferromagnetic"}, "notes_on_the_results": {"notes": ["The highest energy at which K 3p holds most of the states is −12.01 eV, and the next band begins 7.30 eV above that.", "The remaining notes are on the crystal's structure and ground state.", "The crystal's relaxation began in space group P-3m1 with 15 atoms in the primitive cell, and didn't keep that symmetry.", "The ground state's moments on plutonium are the spins alone, without the orbital moments that spin–orbit coupling brings. The real moments on plutonium, and their order, may be quite different, or they may vanish.", "The electrons with a U may settle in several states, and this is the lowest that a search found in this cell. An order of f orbitals can distort a crystal far more here than it really does."]}, "run_times": {"this_property": ["r²SCAN+U single point with density of states (15 atoms, 100 k-points, 968-point k-mesh for the density of states, spin-polarised): 4.9 min on 16 vCPUs (Intel Xeon)."]}}